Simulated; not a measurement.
{"formula": "Rb3YSb2O6", "space_group": "P-3m1", "property": "effective masses", "method": {"name": "r²SCAN without spin–orbit coupling or phonons, as the bare bands' conductivity masses, averaged over each edge's carriers at 300 K", "program": "The DFT code and BoltzTraP2 26.3.1", "known_error": "In our tests against HSE06 with spin–orbit coupling, r²SCAN's mean masses were 8% off for the electrons of 12 semiconductors and 13% off for the holes of nine, which were mostly too light."}, "notes": ["A carrier's mass is the harmonic mean over directions.", "The distance to the next band is the least at one k-point, among the states within 0.1 eV of the edge.", "The remaining notes are on the crystal's structure and ground state.", "The gap in r²SCAN is typically 20 to 30% too narrow, by our tests."], "values": {"electron_mass_mₑ": 0.96, "electron_masses_by_direction_mₑ": {"in the ab plane": 0.81, "along c": 1.5}, "electron_density_of_states_mass_mₑ": 1.5, "effective_density_of_conduction_states_at_300_K_per_cm3": 4.4e+19, "conduction_bottom_at": "K", "distance_to_the_next_conduction_band_eV": 0.85, "hole_mass_mₑ": 1.3, "hole_masses_by_direction_mₑ": {"in the ab plane": 1.1, "along c": 1.5}, "hole_density_of_states_mass_mₑ": 1.2, "effective_density_of_valence_states_at_300_K_per_cm3": 3.3e+19, "valence_top_at": "Γ", "distance_to_the_next_valence_band_eV": 0.64}, "structure": {"cell": {"a": 6.128, "c": 7.451}, "sites": [["Rb", "1a", 0, 0, 0], ["Rb", "2d", "1/3", "2/3", 0.3425], ["Y", "1b", 0, 0, 0.5], ["Sb", "2d", "1/3", "2/3", 0.8035], ["O", "6i", 0.1729, 0.8271, 0.68]], "relaxed_in": "r²SCAN", "starting_structure": "a calculated one from the Alexandria database"}, "ground_state": {"method": "r²SCAN", "program": "dft", "energy_above_hull_meV_per_atom": 0, "magnetic_order": "none"}, "run_times": {"this_property": ["r²SCAN single point with band energies (12 atoms, 36 k-points, bands at 38 k-points): 12 s on 4 vCPUs (Intel Xeon).", "r²SCAN single point with band energies, 4 runs (12 atoms, 36 k-points): from 7 s (bands at 226 k-points) to 18 s (bands at 320 k-points) on 16 vCPUs, summing to 50 s.", "BoltzTraP2, band interpolation and Boltzmann transport (12 atoms, 4 bands, 480 irreducible k-points): 5 s on 4 vCPUs (AMD EPYC).", "Together these used 14 vCPU-minutes."]}}